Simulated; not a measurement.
{"formula": "CaMg2Au2", "space_group": "I4/mmm", "property": "electric field gradients and quadrupole couplings", "method": {"name": "r²SCAN", "program": "dft", "known_error": "These runs use's own PAW data, which differ from the ground state's."}, "notes": ["The gradients are for atoms at rest. Vzz is the tensor's principal value of largest size. A coupling is the size of eQVzz/h, for the isotope's tabulated quadrupole moment Q (Stone, IAEA, INDC(NDS)-0833, 2021).", "Spin–orbit coupling is left out, which can move the gradients at and beside Au. In our tests it moved some heavy elements' by next to nothing, and Bi's in Bi₂Se₃ by over half."], "caution": "Some of these results are doubtful; see the notes after them.", "structure": {"cell": {"a": 4.245, "c": 12.343}, "sites": [["Ca", "2a", 0, 0, 0], ["Mg", "4d", 0, 0.5, 0.25], ["Au", "4e", 0, 0, 0.3891]], "relaxed_in": "r²SCAN", "starting_structure": "a calculated one from the Open Quantum Materials Database"}, "values": {"sites": {"Ca": {"Vzz_1e21_V_per_m2": 1.71, "asymmetry": 0.0, "isotope": "43Ca", "quadrupole_coupling_size_MHz": 1.68, "highest_NQR_line_MHz": 0.361}, "Mg": {"Vzz_1e21_V_per_m2": 0.04}, "Au": {"Vzz_1e21_V_per_m2": -19.9, "asymmetry": 0.0, "Vzz_axis": "along c (towards a neighbouring Au)", "isotope": "197Au", "quadrupole_coupling_size_MHz": 264, "highest_NQR_line_MHz": 132}}}, "ground_state": {"method": "r²SCAN", "program": "dft", "energy_above_hull_meV_per_atom": 13, "magnetic_order": "none"}, "notes_on_the_results": {"notes": ["By Löwdin's projections in the DFT code, Au's d orbitals hold 9.79 electrons, and dxy + dx²−y² − (dxz + dyz)/2 − dz² is +0.02, with z along the axis of Vzz. These counts move charge from anions to cations, so they compare only between sites with like neighbours, and to about 0.03 electron. A positive imbalance makes Vzz more positive, but uneven p orbitals, which aren't counted, often outweigh it.", "The gradient at Au is less sure than the known error says. Those of linear gold(I) were 11 to 38% too small, and those of square-planar gold(III) up to 1.9 mm/s off, most of all where the measured one is near zero.", "At Ca and Mg, a coarser mesh of k-points may change the gradient by up to a quarter, or by 0.04 × 10²¹ V/m² where it is small.", "At Mg the asymmetry comes out as 0.00, and 25Mg's coupling and highest NQR line as 0.176 and 0.053 MHz. Only Vzz is given as a value, and it shows only that the gradient is near zero, since in a metal so small a one may be mostly the k-mesh's noise."]}, "run_times": {"this_property": ["r²SCAN single point with electric field gradients (5 atoms, 4,000 k-points): 66 s on 4 vCPUs (Intel Xeon).", "r²SCAN single point with electric field gradients on a coarser k-mesh as a check (5 atoms, 1,728 k-points): 35 s on 4 vCPUs (Intel Xeon).", "r²SCAN single point (5 atoms, 800 k-points): 13 s on 4 vCPUs (AMD EPYC).", "Together these used 7.6 vCPU-minutes."]}}